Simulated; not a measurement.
{"formula": "Sc5Ga3", "space_group": "P6_3/mcm", "property": "dilute substitutional solute", "of": {"solute": "Cu"}, "method": {"name": "r²SCAN supercell, relaxed in a fixed cell and corrected for its strain", "program": "dft", "known_error": "In pure non-magnetic metals, plain r²SCAN missed 22 measured heats of solution by 0.13 eV on average and up to 0.5, 32 changes of volume by 0.6 Å³ and up to 3.8, with transition metals' the worst, and 18 bindings with a vacancy by 0.07 eV and up to 0.2, and all three heats at saturation were 0.3 to 0.7 eV too high; no compound was checked."}, "notes": ["One atom of Cu took the place of one of Ga or Sc in a supercell of 48 atoms that repeats every 10.0 Å, and the atoms were relaxed in the fixed cell. Each of three unlike sites was calculated.", "An element's sites are numbered in the order in which the structure lists them.", "The remaining notes are on the crystal's structure and ground state.", "A real form can lie above another if it is made at high pressure or temperature. DFT can also misrank two forms, as r²SCAN puts rutile above anatase, and hcp Co above bcc."], "caution": "The crystal's structure or ground state is in some doubt; see the notes after the results.", "structure": {"cell": {"a": 8.079, "c": 5.944}, "sites": [["Sc", "4d", "1/3", "2/3", 0], ["Sc", "6g", 0.2449, 0, 0.25], ["Ga", "6g", 0.6028, 0, 0.25]], "relaxed_in": "r²SCAN", "starting_structure": "a calculated one from the Materials Project"}, "values": {"heat_of_solution_from_its_element_eV": null, "heat_of_solution_at_saturation_eV": null, "change_of_volume_Å3_per_solute_atom": null}, "ground_state": {"method": "r²SCAN", "program": "dft", "energy_above_hull_meV_per_atom": 19, "magnetic_order": "none"}, "notes_on_the_results": {"notes": ["With the Cu on Ga, a check fails. The crystal itself has a lower form, into which the defect lets it relax. With the atom put back, the supercell of 48 atoms relaxes to 7 meV per atom under the crystal, or 0.32 eV in all. There Ga has moved furthest, by 0.32 Å, and to within 0.1 Å the space group is C2/m. In a metal, so small a gain may come from the sampling of k-points. So the numbers below are only as calculated, and none counts as a value.", "Its heat of solution on Ga is −0.20 eV, counted from fcc Cu (space group Fm-3m), so dissolving it gives off heat. That is for the growth of the host that favours the solute most, with a chemical potential, counted from the element at 0 K, of −1.54 eV for Ga, in equilibrium with solid Sc₂Ga (structure by analogy) and solid Sc₃Ga₂ from the Materials Project. The heat would be 1.36 eV on Sc1 and 1.51 eV on Sc2, in the growth that favours each. At saturation the heat on Ga is 0.32 eV, with chemical potentials, counted from the elements at 0 K, of −0.52 eV for Cu and −1.54 eV for Ga, in equilibrium with solid Sc₂Ga (structure by analogy) and solid Sc₂Cu (structure by analogy). That heat depends on how stable solid Sc₂Ga and solid Sc₂Cu really are, for which only a predicted structure was used. The higher the heat at saturation, the less dissolves.", "With the Cu on Ga, relaxing moves the nearest atoms: 9 Sc by between 0.20 Å inwards and 0.18 Å outwards. The Cu ends 0.38 Å off the site, and as nearest neighbours has 1 Ga at 2.71 Å and 9 Sc at 2.84 to 3.68 Å. By the cell's stress and the host's bulk modulus, each atom of Cu would shrink the crystal by 3.2 Å³, or 15% of a mean atom's volume. The solute is set against the supercell relaxed without it, which lies 0.32 eV under the undistorted crystal. The Cu itself has next to no moment. The cell has a net moment of 2.48 μB. The host's largest moments, up to 0.18 μB, are on 1 Sc at 2.9 Å from the solute's site. The heat is that of this magnetic state, though a real metal may screen such moments, and the functional may overstate them.", "With the Cu on Sc1, a check fails. The crystal itself has a lower form, into which the defect lets it relax. With the atom put back, the supercell of 48 atoms relaxes to 7 meV per atom under the crystal, or 0.33 eV in all. There Ga has moved furthest, by 0.29 Å, and to within 0.1 Å the space group is C2/c. In a metal, so small a gain may come from the sampling of k-points. With the Cu on Sc2, a check fails. The crystal itself has a lower form, into which the defect lets it relax. With the atom put back, the supercell of 48 atoms relaxes to 7 meV per atom under the crystal, or 0.31 eV in all. There Ga has moved furthest, by 0.32 Å, and to within 0.1 Å the space group is C2/m. In a metal, so small a gain may come from the sampling of k-points. That bears only on a much dearer site's figure.", "No site between the atoms was calculated. Each cell was relaxed again after the Cu had been pushed 0.3 Å off its place, so that no symmetry could hold it. That lowered the cell's energy by 0.20 eV for the lone Cu on Sc1, and the results above are for that form. That relaxation also gained 0.03 eV for the lone Cu on Sc2, but a later run or check failed there, so the results above leave that out. A lower form may still have been missed. Zero-point motion and the entropy of vibrations are left out.", "The remaining notes are on the crystal's structure and ground state.", "Another structure of this formula, one from the Materials Project in space group C2/m, lies 10 meV per atom below the crystal."]}, "run_times": {"this_property": ["Choice of a supercell: 2 s on 16 vCPUs (AMD EPYC).", "r²SCAN single point, 17 runs: from 50 s (16 atoms, 525 k-points) to 64 min (48 atoms, 175 k-points, spin-polarised) on 16 vCPUs, summing to 2.9 h.", "r²SCAN relaxation in a fixed cell, 14 runs (48 atoms, 3×3×3 k-mesh): from 30 s (6 steps) to 16 min (spin-polarised, 9 steps) on 16 vCPUs, summing to 66 min.", "Together these used 64 vCPU-hours.", "Its runs, timed or not, include those on the perfect crystal, but not any shared ones behind its elements' energies and its competing phases."]}}